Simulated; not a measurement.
{"formula": "Sc2TeO6", "space_group": "P321", "property": "spin–orbit splittings at the band edges", "method": {"name": "r²SCAN with spin–orbit coupling", "program": "dft", "known_error": "In our tests on 11 semiconductors with no atom heavier than tellurium, r²SCAN's split-off energies were typically 5% under the measured ones (in Carrier and Wei, arXiv:cond-mat/0403409), while its gaps are usually too narrow, and its spin splittings have had only one test against measurement (Sakano et al., arXiv:1205.3005)."}, "notes": ["The bands, and so the gap, were made self-consistent with spin–orbit coupling, with no atom moved.", "The remaining notes are on the crystal's structure and ground state.", "The gap in r²SCAN is typically 20 to 30% too narrow, by our tests."], "values": {"r²SCAN_gap_without_the_coupling_eV": 3.72, "r²SCAN_gap_with_the_coupling_eV": 3.73, "valence_top_at": "M", "conduction_bottom_at": "Γ", "valence_spin_splitting_meV": 0, "valence_spin_splitting_coefficient_α_eV_Å": "under 0.05", "conduction_spin_splitting_meV": 0, "conduction_spin_splitting_coefficient_α_eV_Å": "under 0.05"}, "structure": {"cell": {"a": 8.762, "c": 4.81}, "sites": [["Sc", "3e", 0.3708, 0, 0], ["Sc", "3f", 0.7064, 0, 0.5], ["Te", "1a", 0, 0, 0], ["Te", "2d", "1/3", "2/3", 0.4972], ["O", "6g", 0.0904, 0.2098, 0.2192], ["O", "6g", 0.1244, 0.5806, 0.2735], ["O", "6g", 0.2226, 0.4562, 0.7206]], "relaxed_in": "r²SCAN", "starting_structure": "a calculated one from the Materials Project"}, "ground_state": {"method": "r²SCAN", "program": "dft", "energy_above_hull_meV_per_atom": 0, "magnetic_order": "none"}, "notes_on_the_results": {"notes": ["Without the coupling, neither edge is a threefold level that lies clear of the other bands, so no split-off energy is given.", "Spins at the valence edge: the band's two branches lie within 1 meV of each other. Near M they have no splitting that is linear in k, or one with a coefficient under 0.05 eV Å.", "Spins at the conduction edge: the band's two branches lie within 1 meV of each other. Near Γ they have no splitting that is linear in k, or one with a coefficient under 0.05 eV Å."]}, "run_times": {"this_property": ["r²SCAN+SOC single point with band energies (27 atoms, 36 k-points, with a search for the band edges over many further k-points): 71 s on 16 vCPUs (AMD EPYC)."]}}